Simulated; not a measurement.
{"formula": "C12H16Cl4N2O6Pt", "space_group": "P-1", "property": "orbital make-up of the electronic states", "method": {"name": "r²SCAN+rVV10, with Löwdin's projections of the states", "program": "our DFT code", "known_error": "In our tests on 61 crystals, our DFT code and VASP agreed within 0.05 eV on a centre and 1 point on a share nine times in ten, but another choice of orbitals often changes a share by 10 to 60% of itself, and typically moves a centre by 0.1 eV, or by 0.3 for an early metal's d and 0.7 for a metal's p."}, "notes": ["Our DFT code projects the states on free atoms' orbitals, made orthogonal by Löwdin's method, and our own script averages over energy, so counts and shares are approximate.", "A shell's centre is the mean energy of the middle 80% of its filled states, over all its element's atoms, and its marks are the means around their 10% and 90% points. Its count includes its share of the bonds, so a formally empty shell has one too.", "Energies are from the valence-band top, and states are counted down to −12 eV. A shell may have gaps between its marks, so its centre is a mean and needn't be a level. Weight in a distant band can pull a mark far out, and the centre too.", "The shares of the highest filled and the lowest empty state are means over any states that are degenerate with them. Those within 0.3 eV can differ, since a flatter band nearby can outweigh that state.", "The rest of the states lies in shells that aren't named, such as most elements' outer s, or in no orbital, as between the atoms. Most metals' empty p shells aren't projected on, so their neighbours' counts and shares take in part of that weight.", "These states are calculated without spin–orbit coupling, which would split Pt 5d.", "The remaining notes are on the crystal's structure and ground state.", "With spin–orbit coupling a gap in r²SCAN+rVV10 is usually too narrow, so it needn't be nearer the real one than the gap without."], "caution": "Some of these results are doubtful; see the notes after them.", "structure": {"cell": {"a": 6.902, "b": 8.415, "c": 8.721, "alpha": 86.2, "beta": 71.68, "gamma": 67.22}, "sites": [["N", "2i", 0.4519, 0.1724, 0.7872], ["H", "2i", 0.0428, 0.5508, 0.7943], ["H", "2i", 0.1737, 0.0477, 0.6028], ["H", "2i", 0.3118, 0.7279, 0.7107], ["H", "2i", 0.3538, 0.4075, 0.3749], ["H", "2i", 0.3818, 0.4137, 0.8831], ["H", "2i", 0.3466, 0.6874, 0.5293], ["H", "2i", 0.4098, 0.8809, 0.1753], ["H", "2i", 0.5121, 0.9319, 0.697], ["Pt", "1a", 0, 0, 0], ["C", "2i", 0.0884, 0.308, 0.6887], ["C", "2i", 0.1146, 0.6213, 0.3623], ["C", "2i", 0.1433, 0.414, 0.7691], ["C", "2i", 0.2178, 0.1322, 0.6614], ["C", "2i", 0.328, 0.3418, 0.8188], ["C", "2i", 0.4027, 0.0667, 0.7123], ["O", "2i", 0.1803, 0.7167, 0.4126], ["O", "2i", 0.2095, 0.4526, 0.3466], ["O", "2i", 0.4218, 0.6991, 0.6041], ["Cl", "2i", 0.1192, 0.1214, 0.1641], ["Cl", "2i", 0.2931, 0.7389, 0.9845]], "relaxed_in": "r²SCAN+rVV10", "starting_structure": "a measured one from the Crystallography Open Database"}, "values": {"filled_shells": {"N 2p": {"electrons_per_atom": 2.9, "centre_eV": -7.09, "lower_mark_eV": -10.2, "upper_mark_eV": -3.3}, "H 1s": {"electrons_per_atom": 0.5, "centre_eV": -7.3, "lower_mark_eV": -10.4, "upper_mark_eV": -4.6}, "Pt 5d": {"electrons_per_atom": 8.6, "centre_eV": -1.5, "lower_mark_eV": -4.6, "upper_mark_eV": 0.0}, "C 2p": {"electrons_per_atom": 2.4, "centre_eV": -5.86, "lower_mark_eV": -9.2, "upper_mark_eV": -2.5}, "O 2p": {"electrons_per_atom": 4.7, "centre_eV": -4.83, "lower_mark_eV": -9.0, "upper_mark_eV": -2.2}, "Cl 3p": {"electrons_per_atom": 5.5, "centre_eV": -2.51, "lower_mark_eV": -4.6, "upper_mark_eV": -0.7}}, "shares_within_0.3_eV_of_the_valence_band_top_percent": {"Pt 5d": 61, "Cl 3p": 32, "C 2p": 3, "the rest": 3}, "shares_within_0.3_eV_of_the_conduction_band_bottom_percent": {"C 2p": 65, "N 2p": 18, "O 2p": 12, "Pt 5d": 1, "Cl 3p": 1, "the rest": 3}, "shares_of_the_highest_filled_state_percent": {"Pt 5d": 59, "Cl 3p": 40, "the rest": 1}, "shares_of_the_lowest_empty_state_percent": {"C 2p": 66, "N 2p": 17, "O 2p": 13, "the rest": 3}}, "ground_state": {"method": "r²SCAN+rVV10", "program": "our DFT code", "energy_above_hull_meV_per_atom": 157, "magnetic_order": "none"}, "notes_on_the_results": {"notes": ["What a shell has below the lowest energy that is counted, as in the 2s bands of N, O and F, is left out, so its count can be short. That limit may run through a band here, so the marks and centres of N 2p and H 1s may depend on it.", "The remaining notes are on the crystal's structure and ground state.", "In our tests on crystals of molecules, so narrow a gap in r²SCAN+rVV10 was typically 25 to 40% narrower than HSE06's."]}, "run_times": {"this_property": ["Our DFT code, r²SCAN+rVV10 single point with density of states (41 atoms, 48 k-points, 441-point k-mesh for the density of states): 79 s on 16 vCPUs (AMD EPYC)."]}}